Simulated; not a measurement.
{"formula": "RaAg2SiS4", "space_group": "I222", "property": "spin–orbit splittings at the band edges", "method": {"name": "r²SCAN with spin–orbit coupling", "program": "dft", "known_error": "In our tests on 11 semiconductors with no atom heavier than tellurium, r²SCAN's split-off energies were typically 5% under the measured ones (in Carrier and Wei, arXiv:cond-mat/0403409), while its gaps are usually too narrow, and its spin splittings have had only one test against measurement (Sakano et al., arXiv:1205.3005)."}, "notes": ["The bands, and so the gap, were made self-consistent with spin–orbit coupling, with no atom moved.", "Coordinates of k are in the reciprocal axes of the conventional cell.", "The remaining notes are on the crystal's structure and ground state.", "Nearly all the compounds of Ra from which the hull is built are copies of like elements' compounds, so a missing competing phase is likelier than usual.", "r²SCAN puts Cu's and Ag's filled d levels too high, so such a compound's gap is typically 0.6 to 1.1 eV too narrow, and can close."], "caution": "The crystal's structure or ground state is in some doubt; see the notes after the results.", "values": {"r²SCAN_gap_without_the_coupling_eV": 1.44, "r²SCAN_gap_with_the_coupling_eV": 1.44, "valence_top_at": "zone-boundary point k = (0, 0, 1)", "conduction_bottom_at": "Γ", "valence_spin_splitting_meV": 0, "valence_spin_splitting_coefficient_α_eV_Å": 0.05, "conduction_spin_splitting_meV": 0, "conduction_spin_splitting_coefficient_α_eV_Å": "under 0.05"}, "structure": {"cell": {"a": 6.641, "b": 7.085, "c": 8.211}, "sites": [["Ag", "4i", 0, 0, 0.3075], ["Ra", "2b", 0.5, 0, 0], ["Si", "2d", 0, 0.5, 0], ["S", "8k", 0.1831, 0.3221, 0.149]], "relaxed_in": "r²SCAN", "starting_structure": "a guess, made by putting other elements into another crystal's structure, with its cell estimated from like compounds, by learned potentials and a fit to DFT's volumes"}, "ground_state": {"method": "r²SCAN", "program": "dft", "energy_above_hull_meV_per_atom": 0, "magnetic_order": "none"}, "notes_on_the_results": {"notes": ["Without the coupling, neither edge is a threefold level that lies clear of the other bands, so no split-off energy is given.", "Spins at the valence edge: the band's two branches lie within 1 meV of each other. Near the zone-boundary point k = (0, 0, 1) they part by 2αk, with a linear coefficient α of 0.05 eV Å along [0 0 1], under 0.05 along [0 1 0], and next to nothing at right angles to both. The spins point towards the point or away from it, in a radial pattern, one way where k lies along [0 0 1] and the other way where it lies across that. Their component along any one axis makes up at most 80% of their squared length, with each direction of k weighted by its splitting squared. Rashba's pattern makes up 0% of the spins' squared length, with the same weights.", "Spins at the conduction edge: the band's two branches lie within 1 meV of each other. Near Γ they have no splitting that is linear in k, or one with a coefficient under 0.05 eV Å. The fit gives about 0.008, which is too small to be resolved here.", "The remaining notes are on the crystal's structure and ground state.", "The crystal's relaxation moved far from the starting structure."]}, "run_times": {"this_property": ["r²SCAN+SOC single point with band energies (8 atoms, 4×4×4 k-mesh, with a search for the band edges over many further k-points): 36 s on 16 vCPUs (AMD EPYC)."]}}